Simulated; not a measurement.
{"formula": "MgZnSe2", "space_group": "P3m1", "property": "shifts of the vibrations at Γ with pressure", "method": {"name": "harmonic modes at Γ, from force constants by displacements in r²SCAN+rVV10, in cells with 2% less and more volume, with the shape and atoms relaxed", "program": "The DFT code, with our own scripts for the modes and their slopes", "known_error": "In our tests on 14 insulators without moments, half of 62 measured slopes, all under 10 cm⁻¹ per GPa, were met within 0.4, and nine in ten within 1.1."}, "notes": ["A Grüneisen parameter is −d ln ν/d ln V, and a slope is that times the frequency over the bulk modulus, both at zero pressure and 0 K.", "In our tests, two codes' Grüneisen parameters differed by up to 0.15 for lines above 170 cm⁻¹, and mostly by up to 0.4 for those from 90 to 150, and none under 90 was compared. For a line near 90 cm⁻¹ that pressure softens fast, they were −5.9 and −4.4.", "Polar modes are taken at their transverse frequencies.", "The remaining notes are on the crystal's structure and ground state.", "The gap in r²SCAN+rVV10 is typically 20 to 30% too narrow, by our tests."], "caution": "The crystal's structure or ground state is in some doubt; see the notes after the results.", "values": {"highest_mode_slope_cm-1_per_GPa": 7.3, "highest_mode_gruneisen_parameter": 1.41, "least_gruneisen_parameter_of_modes_from_50_cm-1": -1.9, "modes": [{"frequency_cm-1": 54, "symmetry": "E", "allowed_in": "Raman and infrared", "gruneisen_parameter": -1.9, "slope_cm-1_per_GPa": -1.8, "kinetic_energy_and_motion": "Se 64%, Zn 22%"}, {"frequency_cm-1": 173, "symmetry": "A1", "allowed_in": "Raman and infrared", "gruneisen_parameter": 0.69, "slope_cm-1_per_GPa": 2.0, "kinetic_energy_and_motion": "Se 70%, Zn 28%"}, {"frequency_cm-1": 186, "symmetry": "E", "allowed_in": "Raman and infrared", "gruneisen_parameter": 2.12, "slope_cm-1_per_GPa": 6.8, "kinetic_energy_and_motion": "Zn 52%, Se 48%; stretches Zn–Se"}, {"frequency_cm-1": 208, "symmetry": "A1", "allowed_in": "Raman and infrared", "gruneisen_parameter": 1.53, "slope_cm-1_per_GPa": 5.5, "kinetic_energy_and_motion": "Se 55%, Zn 45%; stretches Zn–Se"}, {"frequency_cm-1": 294, "symmetry": "A1", "allowed_in": "Raman and infrared", "gruneisen_parameter": 1.62, "slope_cm-1_per_GPa": 8.2, "kinetic_energy_and_motion": "Mg 88%; stretches Mg–Se"}, {"frequency_cm-1": 299, "symmetry": "E", "allowed_in": "Raman and infrared", "gruneisen_parameter": 1.41, "slope_cm-1_per_GPa": 7.3, "kinetic_energy_and_motion": "Mg 76%, Se 24%; stretches Mg–Se"}], "bulk_modulus_GPa": 58, "percent_change_of_axes_for_1_percent_of_volume": {"a": 0.35, "c": 0.3}}, "structure": {"cell": {"a": 4.086, "c": 6.706}, "sites": [["Mg", "1a", 0, 0, 0], ["Zn", "1b", "1/3", "2/3", 0.4989], ["Se", "1a", 0, 0, 0.6157], ["Se", "1b", "1/3", "2/3", 0.1341]], "relaxed_in": "r²SCAN+rVV10", "starting_structure": "a calculated one from the Open Quantum Materials Database"}, "ground_state": {"method": "r²SCAN+rVV10", "program": "dft", "energy_above_hull_meV_per_atom": 33, "magnetic_order": "none"}, "notes_on_the_results": {"notes": ["A separate calculation of its harmonic spectrum, by frozen waves, found no imaginary mode at its own wavevectors.", "The remaining notes are on the crystal's structure and ground state.", "Another structure of this formula, one from Alexandria in space group Pna2_1, lies 9 meV per atom below the crystal."]}, "run_times": {"this_property": ["r²SCAN+rVV10 relaxation in a fixed cell, 5 runs (4 atoms, 450 k-points): from 7 s (1 step) to 19 s (4 steps) on 4 vCPUs (AMD EPYC), summing to 61 s.", "r²SCAN+rVV10 finite-difference Γ-point phonons with their ground state, 3 runs (4 atoms, 196 k-points): 17 to 22 s each on 16 vCPUs (AMD EPYC), summing to 59 s.", "Together these used 20 vCPU-minutes."]}}